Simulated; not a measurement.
{"formula": "AgAuSb4", "space_group": "P2/m", "property": "Mössbauer parameters", "of": {"nucleus": "121Sb"}, "method": {"name": "r²SCAN+rVV10", "program": "dft", "known_error": "In our tests its isomer shifts missed 16 measured ones by 0.5 mm/s on average, and its quadrupole couplings missed 83 measured ones of various elements, three of them Sb's, by 10% in the median."}, "notes": ["The parameters are for atoms at rest. Velocities are for the γ ray of 37.13 keV. The coupling is eQVzz, for the ground level's tabulated quadrupole moment Q of −543 mb (Stone, IAEA, INDC(NDS)-0833, 2021). A site's number counts its element's sites in the structure's order.", "The isomer shift is against InSb, from the density at the nucleus by a straight line that is fitted to the measured shifts of 16 sites. In our tests that line put InSb itself at +0.47 mm/s, and not at zero. How well it ranks similar crystals hasn't been tested.", "Spin–orbit coupling is left out, which can move the gradients at and beside Au and Sb. In our tests it moved some heavy elements' by next to nothing, and Bi's in Bi₂Se₃ by over half."], "caution": "Some of these results are doubtful; see the notes after them.", "structure": {"cell": {"a": 5.114, "b": 4.101, "c": 7.087, "beta": 89.99}, "sites": [["Ag", "1a", 0, 0, 0], ["Au", "1f", 0, 0.5, 0.5], ["Sb", "2m", 0.3175, 0, 0.6632], ["Sb", "2n", 0.3171, 0.5, 0.1722]], "relaxed_in": "r²SCAN+rVV10", "starting_structure": "a calculated one from the Open Quantum Materials Database"}, "values": {"sites": {"Sb1": {"isomer_shift_mm_per_s": -2.0, "quadrupole_coupling_mm_per_s": 1.67, "Vzz_1e21_V_per_m2": -3.8, "asymmetry": 0.44, "Vzz_axis": "along its bonds to Ag and Sb"}, "Sb2": {"isomer_shift_mm_per_s": -1.87, "quadrupole_coupling_mm_per_s": -1.84, "Vzz_1e21_V_per_m2": 4.2, "asymmetry": 0.1, "Vzz_axis": "at 17° to its shortest bond (to Au)"}}, "mean_isomer_shift_mm_per_s": -1.94}, "ground_state": {"method": "r²SCAN+rVV10", "program": "dft", "energy_above_hull_meV_per_atom": 87, "magnetic_order": "none"}, "notes_on_the_results": {"notes": ["At Sb1, a coarser mesh of k-points changes the quadrupole coupling by 0.08 mm/s.", "At Sb2, a coarser mesh of k-points changes the quadrupole coupling by 0.11 mm/s.", "By Löwdin's projections, Sb1's valence shell holds 1.79 s and 3.30 p electrons, of which the p orbital along the axis of Vzz holds 1.12 electrons, and the two across it 1.09 each on average; Sb2's valence shell holds 1.80 s and 3.37 p electrons, of which the p orbital along the axis of Vzz holds 1.11 electrons, and the two across it 1.13 each on average. These counts move charge from anions to cations, so they compare only between sites with like neighbours, and to about 0.03 electron. In our tests an imbalance of under 0.2 electron followed the gradient poorly. In a few test crystals an s electron was worth about −19 mm/s of shift, and a p electron +1."]}, "run_times": {"this_property": ["r²SCAN+rVV10 single point with electric field gradients, 2 runs (6 atoms): 27 s (1,300 k-points) and 61 s (2,560 k-points) on 16 vCPUs (Intel Xeon).", "r²SCAN+rVV10 single point (6 atoms, 560 k-points): 17 s on 16 vCPUs (Intel Xeon).", "Together these used 28 vCPU-minutes."]}}